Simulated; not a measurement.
{"formula": "Fr2SiS3", "space_group": "C2/m", "property": "spin–orbit splittings at the band edges", "method": {"name": "r²SCAN with spin–orbit coupling", "program": "dft", "known_error": "In our tests on 11 semiconductors with no atom heavier than tellurium, r²SCAN's split-off energies were typically 5% under the measured ones (in Carrier and Wei, arXiv:cond-mat/0403409), while its gaps are usually too narrow, and its spin splittings have had only one test against measurement (Sakano et al., arXiv:1205.3005)."}, "notes": ["The bands, and so the gap, were made self-consistent with spin–orbit coupling, with no atom moved.", "The crystal has an inversion, which with time reversal keeps every level twofold, so no band's spins are split.", "Coordinates of k are in the reciprocal axes of the conventional cell.", "The remaining notes are on the crystal's structure and ground state.", "Nearly all the compounds of Fr from which the hull is built are copies of like elements' compounds, so a missing competing phase is likelier than usual.", "The gap in r²SCAN+rVV10 is typically 20 to 30% too narrow, by our tests."], "values": {"r²SCAN_gap_without_the_coupling_eV": 3.37, "r²SCAN_gap_with_the_coupling_eV": 3.36, "valence_top_at": "near k = (0.92, 0, −0.26)", "conduction_bottom_at": "zone-boundary point k = (1, 0, −0.5)", "valence_spin_splitting_meV": 0, "valence_spin_splitting_coefficient_α_eV_Å": 0, "conduction_spin_splitting_meV": 0, "conduction_spin_splitting_coefficient_α_eV_Å": 0}, "structure": {"cell": {"a": 13.791, "b": 7.249, "c": 9.989, "beta": 125.09}, "sites": [["Fr", "4i", 0.0765, 0, 0.3555], ["Fr", "4i", 0.2975, 0, 0.1865], ["Si", "4i", 0.3893, 0, 0.827], ["S", "4g", 0, 0.2776, 0], ["S", "4i", 0.222, 0, 0.781], ["S", "4i", 0.3922, 0, 0.6217]], "relaxed_in": "r²SCAN+rVV10", "starting_structure": "a guess, made by putting other elements into another crystal's structure, with its cell estimated from like compounds, by learned potentials and a fit to DFT's volumes"}, "ground_state": {"method": "r²SCAN+rVV10", "program": "dft", "energy_above_hull_meV_per_atom": 0, "magnetic_order": "none"}, "notes_on_the_results": {"notes": ["Without the coupling, neither edge is a threefold level that lies clear of the other bands, so no split-off energy is given."]}, "run_times": {"this_property": ["r²SCAN single point, 2 runs (12 atoms): 19 s (30 k-points) and 46 s (100 k-points) on 4 vCPUs (Intel Xeon).", "r²SCAN single point with band energies, 2 runs (12 atoms, 30 k-points): 14 s (bands at 39 k-points) and 23 s (bands at 73 k-points) on 16 vCPUs (Intel Xeon).", "r²SCAN+SOC single point with band energies (12 atoms, 30 k-points, with a search for the band edges over many further k-points): 6.1 min on 16 vCPUs (Intel Xeon).", "Together these used 1.9 vCPU-hours."]}}